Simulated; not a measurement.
{"formula": "Al5As3Se3", "space_group": "Pmm2", "property": "band gap", "method": {"name": "HSE06, without phonons or spin–orbit coupling, but for the values that name the coupling", "program": "dft", "known_error": "In our tests on 150 semiconductors to which it gave 1 to 4 eV, HSE06 missed the measured gap by 0.3 eV on average, and was up to about 1 eV too narrow in ionic ones."}, "values": {"band_gap_eV": 2.07, "gap_type": "direct", "valence_top_at": "Γ", "conduction_bottom_at": "Γ", "least_direct_gap_eV": 2.07, "band_gap_with_spin_orbit_eV": 2.06}, "structure": {"cell": {"a": 3.951, "b": 11.841, "c": 5.663}, "sites": [["Al", "1a", 0, 0, 0], ["Al", "2g", 0, 0.3418, 0.01], ["Al", "2h", 0.5, 0.1692, 0.5038], ["As", "1c", 0.5, 0, 0.255], ["As", "2g", 0, 0.1722, 0.7573], ["Se", "1b", 0, 0.5, 0.768], ["Se", "2h", 0.5, 0.3404, 0.2706]], "relaxed_in": "r²SCAN", "starting_structure": "a calculated one, made by putting other elements into a structure from the Materials Project or the Crystallography Open Database and relaxing it with the learned potential PET-OMat"}, "ground_state": {"method": "r²SCAN", "program": "dft", "energy_above_hull_meV_per_atom": 6, "band_gap_eV": 1.67, "magnetic_order": "none"}, "notes_on_the_results": {"notes": ["The gap with spin–orbit coupling is HSE06's, less the 0.01 eV that the coupling takes from the gap in r²SCAN on this structure."]}, "run_times": {"this_property": ["HSE06 single point with band energies (11 atoms, 32 k-points, bands at 5 k-points): 23 s on 16 vCPUs (AMD EPYC).", "r²SCAN+SOC single point with band energies (11 atoms, 32 k-points, with a search for the band edges over many further k-points): 49 s on 16 vCPUs (AMD EPYC).", "Together these used 19 vCPU-minutes.", "Of these, the runs added for a study of the band edges with spin–orbit coupling (methods run: r²SCAN+SOC) used 13 vCPU-minutes.", "A calculation may also rest on runs that weren't added for it."]}}